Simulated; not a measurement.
{"formula": "K2In2B2P4O16(OH)2", "space_group": "P-1", "property": "dielectric response", "method": {"name": "r²SCAN perturbation theory, at 0 K", "program": "dft"}, "notes": ["Harmonic stretches of bonds to H lie several per cent above the real ones.", "Any group that turns in the real crystal, and would add to the static permittivity, is held here in one orientation.", "The indices and the reflectance, at normal incidence, hold well below the gap and above the vibrations, and the polarisability is by Clausius and Mossotti's relation. A single permittivity is a mean over directions, and the single index and the reflectance follow from the mean electronic permittivity. The principal indices are listed lowest first, and the birefringence is their spread.", "Tensors have x along a and y in the plane of a and b, and a Born tensor is that of the atom at its site's listed position, with a row for each direction of the field. An element's sites are numbered in the structure's order.", "The listed frequencies are harmonic, at Γ and transverse, with each degenerate set given once. Stability away from Γ wasn't calculated.", "The remaining notes are on the crystal's structure and ground state.", "The gap in r²SCAN is typically 20 to 30% too narrow, by our tests."], "values": {"static_permittivity": 6.48, "electronic_permittivity": 2.58, "ionic_permittivity": 3.89, "refractive_index": 1.61, "principal_refractive_indices": [1.597, 1.608, 1.614], "birefringence": 0.017, "reflectance_below_the_gap": 0.054, "electronic_polarisability_Å3_per_formula_unit": 29.7, "static_permittivity_tensor": [[5.89, 0.13, 0.3], [0.13, 7.0, -0.17], [0.3, -0.17, 6.53]], "electronic_permittivity_tensor": [[2.58, -0.02, 0], [-0.02, 2.58, -0.01], [0, -0.01, 2.58]], "born_charges_e": [{"site": "K", "mean": 1.22, "tensor": [[1.24, 0.02, 0], [0.01, 1.24, 0.13], [0, 0.1, 1.19]]}, {"site": "In", "mean": 3.41, "tensor": [[3.75, -0.13, 0.03], [0.09, 3.18, -0.32], [0.12, -0.33, 3.31]]}, {"site": "H", "mean": 0.49, "tensor": [[0.42, 0, 0.08], [-0.02, 0.49, 0.11], [-0.02, 0.13, 0.55]]}, {"site": "B", "mean": 2.63, "tensor": [[2.05, -0.27, -0.04], [0.15, 2.89, 0.02], [-0.03, 0.24, 2.95]]}, {"site": "P1", "mean": 3.47, "tensor": [[3.41, 0.42, 0.43], [-0.3, 3.47, 0.28], [-0.19, -0.37, 3.53]]}, {"site": "P2", "mean": 3.53, "tensor": [[3.58, -0.02, -0.49], [-0.22, 3.65, -0.59], [-0.03, -0.06, 3.37]]}, {"site": "O1", "mean": -1.7, "tensor": [[-2.27, 0.52, -0.3], [0.65, -1.55, -0.01], [-0.22, 0.02, -1.28]]}, {"site": "O2", "mean": -1.67, "tensor": [[-2.2, -0.54, 0.56], [-0.56, -1.48, 0.32], [0.49, 0.23, -1.33]]}, {"site": "O3", "mean": -1.7, "tensor": [[-1.19, -0.04, -0.1], [-0.02, -1.5, 0.42], [-0.02, 0.74, -2.42]]}, {"site": "O4", "mean": -1.35, "tensor": [[-1.23, 0.3, -0.41], [0.32, -1.12, 0.2], [-0.41, 0.15, -1.7]]}, {"site": "O5", "mean": -1.74, "tensor": [[-1.09, -0.03, 0.19], [-0.09, -2.76, 0.78], [0.22, 0.57, -1.36]]}, {"site": "O6", "mean": -1.61, "tensor": [[-1.31, 0.3, 0.56], [0.25, -1.37, -0.5], [0.55, -0.68, -2.14]]}, {"site": "O7", "mean": -1.63, "tensor": [[-1.88, -0.83, -0.12], [-0.69, -1.89, -0.11], [-0.04, 0.01, -1.13]]}, {"site": "O8", "mean": -1.63, "tensor": [[-2.06, 0.28, -0.4], [0.4, -1.47, 0.19], [-0.5, 0.1, -1.36]]}, {"site": "O9", "mean": -1.72, "tensor": [[-1.2, 0.02, 0.02], [0.03, -1.77, -0.92], [0.08, -0.85, -2.2]]}], "infrared_active_frequencies_cm-1": [102, 112, 126, 136, 138, 155, 173, 186, 194, 209, 234, 270, 285, 296, 315, 347, 363, 381, 416, 437, 458, 516, 531, 537, 546, 588, 610, 634, 698, 838, 895, 968, 971, 1032, 1036, 1072, 1085, 1119, 1139, 1172, 1243, 3724], "permittivity_that_each_adds": [0.15, 0.34, 0.12, 0.15, 0.2, 0.02, 0.57, 0.22, 0.11, 0.06, 0.19, 0.27, 0.05, 0.13, 0.09, 0.05, 0.05, 0.0, 0.02, 0.05, 0.02, 0.03, 0.13, 0.02, 0.04, 0.07, 0.01, 0.01, 0.01, 0.04, 0.03, 0.12, 0.11, 0.11, 0.05, 0.03, 0.12, 0.03, 0.02, 0.01, 0.03, 0.0], "other_optical_frequencies_cm-1": [66, 76, 92, 105, 115, 127, 130, 146, 153, 171, 184, 197, 217, 247, 254, 274, 310, 341, 355, 369, 407, 422, 445, 470, 506, 513, 541, 566, 603, 616, 634, 679, 875, 902, 951, 1002, 1018, 1034, 1053, 1080, 1100, 1128, 1165, 1228, 3720], "highest_polar_longitudinal_frequency_cm-1": 3729}, "structure": {"cell": {"a": 5.273, "b": 8.216, "c": 8.475, "alpha": 88.57, "beta": 79.77, "gamma": 87.03}, "sites": [["K", "2i", 0.2207, 0.3252, 0.1127], ["In", "2i", 0.2245, 0.8071, 0.2001], ["H", "2i", 0.0686, 0.8648, 0.5227], ["B", "2i", 0.3927, 0.7347, 0.5572], ["P", "2i", 0.282, 0.9332, 0.8118], ["P", "2i", 0.3058, 0.4254, 0.6981], ["O", "2i", 0.0229, 0.9785, 0.7578], ["O", "2i", 0.0583, 0.3699, 0.7996], ["O", "2i", 0.2392, 0.8058, 0.9481], ["O", "2i", 0.2205, 0.8157, 0.4569], ["O", "2i", 0.2449, 0.6045, 0.6496], ["O", "2i", 0.3689, 0.3239, 0.5423], ["O", "2i", 0.4129, 0.0811, 0.8557], ["O", "2i", 0.4694, 0.5853, 0.2108], ["O", "2i", 0.4669, 0.849, 0.6682]], "relaxed_in": "r²SCAN", "starting_structure": "a calculated one from the Materials Project"}, "ground_state": {"method": "r²SCAN", "program": "dft", "energy_above_hull_meV_per_atom": 0, "magnetic_order": "none"}, "notes_on_the_results": {"notes": ["Of the 3.89 that the ions add to the mean permittivity, 0.57 comes from the vibration at 173 cm⁻¹ (kinetic energy 61% O and 31% In) and 0.34 from that at 112 cm⁻¹ (73% O and 11% K). The lowest vibration that adds 0.1 or more is at 102 cm⁻¹ (77% K), and adds 0.15. The polar vibrations' mean frequency, weighted by what each adds and taken over inverse squares, is 186 cm⁻¹.", "The lowest optical vibration's kinetic energy is 44% O, 37% In and 10% P, and the highest one's 94% H.", "The structure's symmetry forbids piezoelectricity."], "on_the_method": {"known_error": "In our tests against measurements, in r²SCAN, electronic permittivities of main-group and closed-shell compounds were typically 4% too high (65 crystals), and static ones under 20 were 4% off (85, mostly measured at room temperature), but no tested crystal was molecular or hydrogen-bonded."}}, "run_times": {"this_property": ["r²SCAN DFPT Γ-point phonons, permittivity and Born charges with their ground state (30 atoms, 32 k-points, further k-points of its own for the field's response): 51 s on 16 vCPUs (AMD EPYC)."]}}